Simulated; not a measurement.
{"formula": "Ni15IrZn4", "space_group": "P4/mmm", "property": "magnetic ground state among collinear orders", "method": {"name": "r²SCAN", "program": "dft", "known_error": "On metals of V to Ni other than oxides and halides in our tests, it told rightly whether a magnet has a net moment or is an antiferromagnet in 82 of 96, made strong magnets' net moments 14% too large on average, and gave moments to 13 of 22 that have no magnetic order. Its competing phases and elements may have used any of our builds. Put on one zero, their energies agreed within 0.13 meV per atom in nine of ten, but about one magnetic run in fifty ended in another state."}, "notes": ["The moments are spins alone, and a site's is that within a sphere whose radius is about 0.4 of its atom's shortest bond.", "A label such as Ni1 counts that element's sites, in the structure's order.", "The values with spin–orbit coupling rest on a further run, with no atom moved and the spins started along c. All the others leave it out.", "Moments that are too large can reverse the polarisation's sign, as they do in iron.", "In our tests r²SCAN made most magnetic metals' net moments too large, a few by over half. A weak moment can be several times too large, and even a large one may not be real.", "The magnetic orders were compared without spin–orbit coupling, which is strong on Ir, and can change which is lowest."], "caution": "Some of these results are doubtful; see the notes after them.", "values": {"magnetic_order": "ferromagnetic", "kind_of_order_is_decided_in_this_method": true, "net_moment_μB_per_formula_unit": 8.26, "magnetisation_T": 0.43, "site_moments_μB": {"Ni1": 0.72, "Ni2": 0.5, "Ni3": 0.55, "Ni4": 0.5, "Ni5": 0.67, "Ni6": 0.48, "Ir": 0.73, "Zn1": -0.03}, "spin_polarisation_at_fermi_level_percent": -62, "with_spin_orbit": {"sizes_of_spin_moments_μB": {"Ni": {"from": 0.48, "to": 0.66}, "Ir": 0.67}, "net_spin_moment_μB_per_formula_unit": 7.93}, "without_it_on_the_same_k_points": {"sizes_of_spin_moments_μB": {"Ni": {"from": 0.47, "to": 0.71}, "Ir": 0.72}, "net_spin_moment_μB_per_formula_unit": 8.09}, "list_of_orders": [{"order": "parallel spins", "energy_meV_per_magnetic_atom": 0}, {"order": "spins opposed in all of the Ni3–Ni4 pairs at 3.51 Å and none of the Ni1–Ni3 pairs at 3.55 Å (0.7 μB on only 73% of the Ni)", "energy_meV_per_magnetic_atom": 12.4}, {"order": "spins opposed in all of the Ni1–Ni3 pairs at 3.55 Å (0.3 μB on only 1/5 of the Ni and no moment on Ir)", "energy_meV_per_magnetic_atom": 43}]}, "structure": {"cell": {"a": 3.558, "c": 17.579}, "sites": [["Ni", "1a", 0, 0, 0], ["Ni", "2e", 0, 0.5, 0.5], ["Ni", "2g", 0, 0, 0.2015], ["Ni", "2g", 0, 0, 0.4006], ["Ni", "4i", 0, 0.5, 0.1019], ["Ni", "4i", 0, 0.5, 0.3014], ["Ir", "1c", 0.5, 0.5, 0], ["Zn", "2h", 0.5, 0.5, 0.2033], ["Zn", "2h", 0.5, 0.5, 0.4008]], "relaxed_in": "r²SCAN", "starting_structure": "a calculated one from the Alexandria database"}, "ground_state": {"method": "r²SCAN", "program": "dft", "energy_above_hull_meV_per_atom": 15}, "notes_on_the_results": {"notes": ["By their coarse meshes of k-points, the list's energies can be several meV off.", "The polarisation is averaged over about 0.1 eV, and is negative since it favours the minority spin.", "This is the lowest state found from 50 collinear starts. The list's distances and energies, per Ni or Ir atom, are from rougher runs with fewer k-points, on the structure relaxed from parallel spins. With the two compared states relaxed and with the full k-points, the best other state lies 11.5 meV per Ni or Ir atom higher. The list leaves out further states, from +46 up."]}}